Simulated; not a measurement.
{"film": "amorphous InGaZnO₄ of low density (4.75 g/cm³)", "defect": "an oxygen vacancy", "method": "Plane-wave PAW DFT in VASP 6.6.1, with the potentials In_d, Ga_d_GW, Zn, O and H, at 450 eV, in a periodic amorphous cell of about 72 metal atoms, made self-consistent at the one k-point (¼, ¼, ¼). Each run begins with a rough one in PBEsol, which in a charged cell gives a BRMIX warning, as it starts from neutral atoms. Every run is a single point at a structure that r²SCAN relaxed in our DFT code, in a cell that a learned potential had quenched. A defect's structure is a minimum from a search about one site. It needn't be the lowest there, nor its charge the stable one. The cell has one defect for about 100 O, and a uniform background cancels any charge. Its O are matched to the perfect film's by the least movement, which also names any vacant site, and a distance from the defect is from the nearest of that site and its H. The O K edge is the absorption of X-rays by one O's 1s electron, in the dipole approximation, as the mean of three polarisations. The cell is made self-consistent, without spin, with a whole 1s electron or half of one taken from that O and from the cell, in the meta-GGA r²SCAN or LAK. With that density held, the empty levels are found at four special k-points. A line's energy is its level, plus the cost in total energy of the whole hole in the same functional, plus one constant for each method, which puts crystalline ZnO's highest peak at 537.6 eV, the median of seven published spectra, which span 1.1 eV. Lines are Gaussians, 1 eV wide at half height, and there are no vibrations or excitations of a second electron. Everything is for 528 to 548 eV. The edge is where the cross-section first reaches 0.25 Mb, the mean energy is weighted by it, and a peak is a maximum that stands out by 3% of the highest. An initial-state shift is the depth of r²SCAN's 1s level with no hole, less the mean in the perfect cell. For that, the levels of the half of the atoms that lie furthest from the defect are aligned with the perfect cell's. The O is the hydroxyl's, or at a vacancy the one within 4 Å whose level the vacancy changes most, up or down. It's compared with the O at the same site of the perfect film. A film's spectrum would be the mean over all its O. In, Ga and Zn count as bonded to O within 2.65, 2.35 and 2.5 Å, and to H within 2.45, 2.2 and 2.25, and H to O within 1.3.", "film's_making": "The film is modelled by 8 cubic, periodic and stoichiometric cells of 168 atoms, with no surface and no hydrogen of their own. A learned potential cooled each from a melt, at 10 K/ps from 1,900 to 700 K, in a swollen box that it then released, which left it less dense, with wider voids. r²SCAN relaxed the cells to zero pressure, though a cube keeps a shear stress of about 1 GPa, and aged them: it put a vacancy (neutral, and +2) or a proton at each O, or a hydride beside each metal atom, relaxed, undid that and relaxed again, and kept any form that was over 0.04 eV lower with no O–O or metal–metal bond. A wider search can still find lower ones. A sputtered or ALD film isn't made so, and its structure may differ.", "known_errors": "At three sites in r²SCAN with a whole hole, a 3×3×3 mesh in place of the four k-points changed the cross-section by 1% on average, and moved the edge and peaks by at most 0.1 eV, though a faint peak can come or go. No larger cell was tried, and no second code has repeated a spectrum.", "lab_check": "Six measured peaks of crystalline β-Ga₂O₃, In₂O₃ and Mg(OH)₂ were compared with our nearest ones. On the scale that we had fixed beforehand, from the highest peaks of ZnO and MgO, r²SCAN's with a whole hole were 1.0 eV off on average, or 30% of the peaks' spacing, which misses our bar of 15%. That matched different peaks of MgO, so after seeing the spectra we set the scale here on ZnO alone. On it the miss is 0.5 eV (15%) with a whole hole in either functional, which is no fresh test. Half a hole does as well on the oxides, but gives no separate first peak in the hydroxide. The heights weren't checked, and we found no measured spectrum of a film like these or of a defect.", "series": "O K edges: oxygen vacancies in amorphous InGaZnO₄ of low density (4.75 g/cm³)", "cell": {"name": "cell 3, site 119", "atoms_with_no_defect": "In24 Ga24 Zn24 O96", "side_Å": 13.65, "film's_density_g/cm³": 4.75}, "charge": "0", "metals_about_the_vacant_site_in_the_perfect_film": "InZn3", "atoms_within_4_Å_of_the_defect_or_described_below,_by_their_numbers_in_this_cell,_xyz_in_Å": "the vacant site: 0.00 0.00 0.00; Zn 69: -0.19 0.91 -1.29; In 8: 0.36 -1.52 -0.33; Zn 55: -1.42 1.32 1.16; O 90: 1.68 1.24 -1.53; O 163: -0.15 1.19 2.51; O 118: 0.83 -1.87 1.89; O 85: -1.35 2.37 -0.59; Zn 59: 2.97 0.45 -0.21; O 144: -1.66 -2.47 0.55; Zn 70: 1.28 -0.14 2.79; O 78: 2.57 -1.47 -0.86; O 75: -3.17 0.73 0.65; O 76: -0.85 0.92 -3.13; O 138: 2.91 0.44 1.68; Zn 63: -1.04 -2.42 2.36; O 115: 0.01 -3.41 -1.54; Zn 54: -0.76 -0.86 -3.67; In 17: 2.50 -0.28 -2.92", "about_this_form": ["The film doesn't go back once this defect is undone, so its changes include a lasting rearrangement."], "O": "atom 85", "is": "the most changed O within 4 Å", "neighbours_(and_how_many_O_each_metal_has)": "Zn at 1.99 Å (3 O), Zn at 2.05 Å (3 O), In at 2.16 Å (5 O), In at 2.17 Å (5 O)", "from_the_defect_Å": 2.8, "in_the_perfect_film": "Zn at 1.96 Å (4 O), In at 2.11 Å (5 O), In at 2.13 Å (5 O), Zn at 2.32 Å (4 O)", "moved_from_there_Å": 0.17, "initial-state_shift_in_r²SCAN_eV": 0.44, "of_which_the_change_from_the_perfect_film_eV": 0.46, "absorption_in_the_perfect_film": {"cross-section_in_Mb_at_every_0.5_eV_from_528_eV": {"r²SCAN, whole hole": "0.00 0.00 0.00 0.00 0.00 0.03 0.10 0.22 0.39 0.57 0.74 0.81 0.93 1.03 0.99 1.02 0.93 0.76 0.70 0.66 0.63 0.58 0.55 0.57 0.57 0.50 0.43 0.40 0.35 0.31 0.31 0.33 0.32 0.32 0.35 0.35 0.33 0.32 0.33 0.34 0.34", "r²SCAN, half a hole": "0.00 0.00 0.00 0.00 0.02 0.06 0.14 0.27 0.40 0.54 0.62 0.73 0.93 1.02 1.10 1.20 1.13 1.00 0.89 0.84 0.79 0.71 0.73 0.79 0.76 0.66 0.59 0.51 0.42 0.40 0.41 0.40 0.39 0.41 0.41 0.39 0.37 0.36 0.38 0.38 0.36", "LAK, whole hole": "0.00 0.00 0.00 0.00 0.01 0.04 0.11 0.23 0.40 0.59 0.74 0.82 0.96 0.98 0.98 1.00 0.85 0.69 0.65 0.62 0.60 0.55 0.54 0.58 0.56 0.47 0.41 0.38 0.33 0.29 0.30 0.32 0.32 0.33 0.36 0.35 0.33 0.32 0.33 0.34 0.33"}, "peaks_in_eV_(and_Mb)": {"r²SCAN, whole hole": "534.5 (1.03), 545.2 (0.36)", "r²SCAN, half a hole": "535.5 (1.20), 539.6 (0.79)", "LAK, whole hole": "535.3 (1.01), 539.6 (0.59), 545.1 (0.36)"}, "edge_eV": {"r²SCAN, whole hole": 531.61, "r²SCAN, half a hole": 531.44, "LAK, whole hole": 531.56}, "mean_energy_eV": {"r²SCAN, whole hole": 538.19, "r²SCAN, half a hole": 538.41, "LAK, whole hole": 538.17}}, "absorption_with_the_defect": {"cross-section_in_Mb_at_every_0.5_eV_from_528_eV": {"r²SCAN, whole hole": "0.00 0.00 0.00 0.00 0.00 0.01 0.05 0.13 0.33 0.73 1.01 0.97 0.83 0.80 0.82 0.91 1.03 0.96 0.76 0.59 0.50 0.46 0.45 0.49 0.56 0.52 0.43 0.41 0.43 0.41 0.36 0.35 0.36 0.35 0.35 0.37 0.38 0.37 0.36 0.37 0.39", "r²SCAN, half a hole": "0.00 0.00 0.00 0.00 0.01 0.03 0.09 0.19 0.40 0.69 0.91 0.93 0.88 0.89 0.94 1.13 1.27 1.21 0.94 0.74 0.63 0.57 0.56 0.66 0.71 0.63 0.56 0.56 0.54 0.47 0.42 0.42 0.42 0.41 0.42 0.44 0.43 0.41 0.42 0.44 0.42", "LAK, whole hole": "0.00 0.00 0.00 0.00 0.00 0.01 0.06 0.14 0.38 0.75 0.96 0.94 0.84 0.83 0.85 0.93 0.98 0.86 0.66 0.53 0.47 0.44 0.44 0.50 0.56 0.50 0.42 0.41 0.41 0.38 0.34 0.33 0.34 0.34 0.36 0.37 0.38 0.37 0.36 0.38 0.39"}, "peaks_in_eV_(and_Mb)": {"r²SCAN, whole hole": "533.1 (1.02), 536.1 (1.03), 540.1 (0.56)", "r²SCAN, half a hole": "533.2 (0.95), 536.1 (1.28), 539.9 (0.71)", "LAK, whole hole": "533.2 (0.97), 535.9 (0.98), 540.0 (0.56)"}, "edge_eV": {"r²SCAN, whole hole": 531.86, "r²SCAN, half a hole": 531.68, "LAK, whole hole": 531.78}, "mean_energy_eV": {"r²SCAN, whole hole": 538.35, "r²SCAN, half a hole": 538.5, "LAK, whole hole": 538.32}}, "change_from_the_perfect_film_eV": {"edge": {"r²SCAN, whole hole": 0.25, "r²SCAN, half a hole": 0.23, "LAK, whole hole": 0.22}, "mean energy": {"r²SCAN, whole hole": 0.16, "r²SCAN, half a hole": 0.09, "LAK, whole hole": 0.15}}, "run_times": ["r²SCAN ground state, with core levels and field gradients, in VASP, 2 runs (167 to 168 atoms): 928 to 1,602 s each on 16 vCPUs (AMD EPYC, Intel Xeon).", "r²SCAN single point with a core hole, and its absorption at that density, in VASP, 2 runs (167 to 168 atoms): 2,985 to 3,170 s each on 16 vCPUs (AMD EPYC).", "r²SCAN single point with half a core hole, and its absorption at that density, in VASP, 2 runs (167 to 168 atoms): 2,228 to 3,096 s each on 16 vCPUs (AMD EPYC, Intel Xeon).", "LAK single point with a core hole, and its absorption at that density, in VASP, 2 runs (167 to 168 atoms): 2,793 to 3,083 s each on 16 vCPUs (AMD EPYC).", "LAK ground state, with core levels and field gradients, in VASP, 2 runs (167 to 168 atoms): 839 to 959 s each on 16 vCPUs (Intel Xeon)."]}